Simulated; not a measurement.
{"step": "MoI4* + SiI3* → MoI3* + SiI4*", "face": "Mo₅Si₃(110)", "about": "Part of a network of reactions for the thermal atomic layer deposition of Mo5Si3 on itself. The slab was cut from the crystal at rev-vdW-DF2's lattice (a = 9.661, c = 4.905 Å), and is 6.8 Å thick, with its lowest 39% of atoms held and Si outermost. In rev-vdW-DF2 it had the lowest surface energy of 18 endings of 3 low-index faces that aren't polar, each in its smallest cell, at chemical potentials midway between those of the film's equilibria with its two neighbouring solids. In rev-vdW-DF2's tests of this slab with Cl, CO and an adatom, a finer k-mesh than the energies' moved an energy of adsorption by up to 0.01 eV (0.7%), a wider cell (where the site was the same) by 0.010 eV (0.5%), and more held layers by 0.11 eV (5.8%), where the percentages are of those energies' mean size.", "method": "Plane-wave PAW DFT in our DFT code. rev-vdW-DF2 made the structures and vibrations, from starts that learned potentials proposed, and r²SCAN+rVV10, optB88-vdW and RPBE are single points on those structures. optB88-vdW is close kin to rev-vdW-DF2, so their agreement shows little, and RPBE has no dispersion, so it binds large fragments too weakly. A star marks what is adsorbed. Each fragment is alone in its cell on a clean face, where a film that grows is crowded and rough. Energies are electronic, with no zero-point energy unless they say so. The slab is Mo30Si24, with its lowest 21 atoms held, in a cell of 1.01 nm² by 27.5 Å, with a dipole correction. Its k-mesh is 2×2 shifted for structures and 3×3 for energies, which are extrapolated from a Gaussian smearing of 0.2 eV. Each energy had a search for lower electronic states. rev-vdW-DF2's also tested for a magnet, and the other methods have spin only where it found one. Wavenumbers are with the slab held still, so by the reduced mass the stretch of a bond to one of its atoms is too low, by up to about half where that atom is much the lighter. Reactants and products are each at their lowest found, and apart, from runs that aren't among those timed here. For a metal complex that any cycle doses, a whole silane, H2, O2, O3 and N2O, that is only among the forms in which it lands from the gas. Atoms count as bonded within 1.22 times the sum of their covalent radii plus 0.1 Å, and hollows of different stacking aren't told apart.", "search": "The learned potential PET-MAD began 36 scans and 80 guesses with the bonds half made, and refined the lowest, which it also tried at 24 other places. Another learned potential climbed from 32 copies of the lowest tops. DFT tried 1 of the lowest paths, and a lower one may exist. Moves between sites and conformers are taken to be faster than the step. One calculator jumped between all these structures, which is the likely cause of any warning on its trajectory's energy.", "known_errors": ["Against 15 barriers of small molecules on Ru, Rh, Ir and NiAl, derived from measurements (three are those of functionals that match molecular beams, one of them RPBE), the mean absolute error was 0.41 eV (46% of the mean size) in rev-vdW-DF2, 0.50 (55%) in r²SCAN+rVV10, 0.35 (39%) in optB88-vdW and 0.16 (18%) in RPBE. On average rev-vdW-DF2 put the 7 from the gas 0.56 eV (77%) too low, the 5 splittings on the surface 0.29 eV (31%) too low and the 3 recombinations 0.28 eV (22%) too high. In rev-vdW-DF2, 29 differences between them of over 0.2 eV (0.87 on average) were 58% off, and 86% had the right sign. So rev-vdW-DF2 missed our pass mark (0.2 eV and 25%, with differences under 50% off and 85% right in sign). RPBE met it. Trends between faces are barely tested. No measured case had a halogen, a precursor or a large ligand, or was on Mo or a silicide.", "In all 26 whole reactions that were checked against tabulated enthalpies (of metal halides, carbonyls and RuO₄), all four methods put the way from the gaseous precursor to the film too far uphill, by a mean 1.6 to 1.9 eV a molecule (47% to 57% of the mean size). Their spread doesn't show this error, and how it's shared among the steps is unknown.", "A random 162 steps were searched again on PET-MAD alone, about three times as hard and from another seed. In rev-vdW-DF2 its top was over 0.1 eV lower (about 14% of a typical barrier) in 24, and that much higher in 11. Only 10 of the lower ones were converged saddles that lead to the products, and those were at most 0.5 eV lower.", "As a test of the program alone, VASP made r²SCAN+rVV10 single points on the same structures for 1099 steps of smaller fragments without spin. Its barriers differed from our DFT code's by a mean 0.004 eV (0.6% of their mean size), and by at most 0.03."], "outcome": "The top is a saddle that was converged on DFT's forces, with a negative curvature along its mode. DFT relaxations from its two sides gave the structures before and after it. Those could stop at 0.05 eV/Å, so either may be a shelf and no true minimum. It's the highest point of a path of several stages, not all of which DFT followed.", "reaction_energy_eV": {"rev-vdW-DF2": -1.78, "r²SCAN+rVV10": -2.0, "optB88-vdW": -1.68, "RPBE": -1.77, "range": "0.32 eV, 18% of their mean size (0.32 eV without RPBE)", "signs": "agree"}, "in_rev-vdW-DF2": {"apart": {"MoI4*": "Mo to 1 Mo and 2 Si; I to 2 Mo; I to 1 Si (×2)", "SiI3*": "I to 2 Mo (×2); Si to 1 Si", "MoI3*": "Mo to 3 Mo and 3 Si; I to 2 Mo (×2)", "SiI4*": "Si to 1 Si; I to 2 Mo (×2)"}, "along_the_path": {"before": {"eV_against_the_top_on_the_structures_mesh": -1.19, "parting_Mo1–I3_Å": 2.72, "forming_I3–Si7_Å": 4.42, "bonded": "Mo to 1 Mo and 2 Si; I to 2 Mo and 1 Si; I to 1 Si; Si to 1 Si"}, "top": {"eV_against_the_top_on_the_structures_mesh": 0.0, "parting_Mo1–I3_Å": 2.79, "forming_I3–Si7_Å": 2.97, "bonded": "Mo to 1 Mo and 2 Si; I to 2 Mo; I to 1 Si; I to 2 Si"}, "after": {"eV_against_the_top_on_the_structures_mesh": -0.14, "parting_Mo1–I3_Å": 2.82, "forming_I3–Si7_Å": 2.58, "bonded": "Mo to 1 Mo and 2 Si; I to 2 Mo; I to 1 Si"}}, "at_the_top": {"bonds_to_the_slab_Å": {"Mo1–Si(s)": [2.44, 2.45], "Mo1–Mo(s)": [2.91], "I4–Mo(s)": [2.8, 3.0], "I5–Si(s)": [2.94], "I9–Si(s)": [2.98, 3.05]}, "own_bonds_Å": {"Mo1–I2": 2.72, "Mo1–I3": 2.79, "Mo1–I4": 2.81, "Mo1–I5": 2.79, "I3–Si7": 2.97, "I6–Si7": 2.51, "Si7–I8": 2.51, "Si7–I9": 2.77}, "bader_charge_e": -0.79, "bader_charges_e": {"Mo1": 0.56, "I2": -0.34, "I3": -0.27, "I4": -0.3, "I5": -0.29, "I6": -0.38, "Si7": 0.9, "I8": -0.4, "I9": -0.27}, "work_function_eV": {"clean": 4.92, "with_it": 5.35}, "d_band_centre_of_the_bonded_atoms_when_clean_eV": -0.32, "largest_move_of_a_slab_atom_Å": 0.2, "wavenumbers_cm-1": "12i 7 17 20 24 31 32 33 37 45 52 54 60 61 71 74 82 87 100 114 130 180 186 204 232 296 336", "structure_Å": "Mo1 0.00 0.00 1.85; I2 -1.52 -1.93 3.01; I3 2.35 -1.33 2.56; I4 1.75 2.19 1.69; I5 -1.90 1.91 2.59; I6 4.46 -3.31 6.43; Si7 3.43 -3.58 4.17; I8 1.38 -5.01 4.39; I9 5.20 -5.09 2.67; Mo(s) 0.82 0.83 -0.82; Si(s) 0.22 -1.64 0.05; Si(s) -1.60 0.00 0.01; Mo(s) 2.66 2.80 -0.89; Si(s) -3.33 1.74 0.02; Si(s) 3.88 -4.84 0.02; Si(s) 5.73 -6.57 0.05"}}, "run_times": ["a search for a fragment's poses with the learned potential PET-MAD (59 atoms): 1,057 s on 16 vCPUs (AMD EPYC).", "a search for a step's saddles with the learned potential PET-MAD (63 atoms): 2,096 s on 16 vCPUs (AMD EPYC).", "rev-vdW-DF2 search for a saddle and its ends in our DFT code, with the learned potential PET-MAD choosing the steps (63 atoms): 656 s on 16 vCPUs (AMD EPYC).", "rev-vdW-DF2 relaxation of a slab in our DFT code (54 atoms): 20 s on 16 vCPUs (AMD EPYC).", "rev-vdW-DF2 single point on a slab in our DFT code, with a search for lower electronic states, 3 runs (54 to 63 atoms): 19 to 332 s each on 16 vCPUs (AMD EPYC, Intel Xeon).", "r²SCAN+rVV10 single point on a slab in our DFT code, with a search for lower electronic states, 2 runs (54 to 63 atoms): 106 to 508 s each on 16 vCPUs (Intel Xeon).", "optB88-vdW single point on a slab in our DFT code, with a search for lower electronic states, 2 runs (54 to 63 atoms): 41 to 45 s each on 16 vCPUs (AMD EPYC).", "RPBE single point on a slab in our DFT code, with a search for lower electronic states, 2 runs (54 to 63 atoms): 42 to 48 s each on 16 vCPUs (AMD EPYC, Intel Xeon).", "searches for saddles and their ends with a learned potential, and not DFT (63 atoms): 44 s on one shared H100.", "rev-vdW-DF2 force constants of an adsorbate by finite differences in our DFT code, 2 runs (63 atoms): 270 to 282 s each on 16 vCPUs (AMD EPYC, Intel Xeon)."]}